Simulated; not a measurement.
{"formula": "NiS2O6F2", "space_group": "P-3", "property": "magnetic ground state among collinear orders", "method": {"name": "r²SCAN+U+rVV10 (U = 2.4 eV on Ni)", "program": "dft", "known_error": "On oxides and halides with a U in our tests, it told rightly whether a magnet has a net moment or is an antiferromagnet in 158 of 184, missed measured ordered moments by 0.3 μB on average, and gave an order to 10 of 11 that really have none. Its competing phases and elements may have used one too. Put on one zero, their energies agreed within 0.13 meV per atom in nine of ten, but about one magnetic run in fifty ended in another state."}, "notes": ["The moments are spins alone, and a site's is that within a sphere whose radius is about 0.4 of its atom's shortest bond.", "In our tests on oxides of divalent Mn or Ni, the gap in r²SCAN with a U was mostly too narrow, by up to 1.8 eV."], "caution": "Some of these results are doubtful; see the notes after them.", "values": {"magnetic_order": "ferromagnetic", "kind_of_order_is_decided_in_this_method": false, "net_moment_μB_per_formula_unit": 2.0, "magnetisation_T": 0.17, "site_moments_μB": {"Ni": 1.75}, "list_of_orders": [{"order": "spins opposed in none of the Ni–Ni pairs at 4.89 Å and all at 6.68 Å", "energy_meV_per_magnetic_atom": 0.0}, {"order": "parallel spins", "energy_meV_per_magnetic_atom": 0}, {"order": "spins opposed in 2/3 of the Ni–Ni pairs at 4.89 Å and none at 6.68 Å", "energy_meV_per_magnetic_atom": 0.8}, {"order": "spins opposed in 2/3 of the Ni–Ni pairs at 4.89 Å and all at 6.68 Å", "energy_meV_per_magnetic_atom": 0.8}]}, "structure": {"cell": {"a": 4.89, "c": 6.679}, "sites": [["Ni", "1a", 0, 0, 0], ["S", "2d", "1/3", "2/3", 0.2304], ["O", "6g", 0.0622, 0.3645, 0.1803], ["F", "2d", "1/3", "2/3", 0.4634]], "relaxed_in": "r²SCAN+U+rVV10 (U = 2.4 eV on Ni)", "starting_structure": "a calculated one from the Alexandria database"}, "ground_state": {"method": "r²SCAN+U+rVV10", "program": "dft", "energy_above_hull_meV_per_atom": 0}, "notes_on_the_results": {"notes": ["By their coarse meshes of k-points, the list's energies can be several meV off.", "The lowest orders that were compared lie within 1 meV per magnetic atom of each other, so in this method the crystal would order only below about 10 K, if at all, unless other pairs of spins couple more strongly.", "The magnetic order is undecided, since the lowest states are too close to rank with confidence. One of them has opposed spins and no net moment, and the values are for another.", "This is the lowest state found from five collinear starts. The list's distances and energies, per Ni, are from rougher runs with fewer k-points, on the structure relaxed from parallel spins. With the full k-points, and relaxed only where that promised a gain, the best other state lies within 0.1 meV per Ni of it. In the rougher runs, an opposed order at +0.8 meV per Ni has a gap in r²SCAN+U+rVV10 that is 0.06 eV wider than parallel spins'. The list leaves out the state without moments, which lies at +3002."]}}